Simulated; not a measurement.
{"formula": "Nb5Cu", "space_group": "Cmmm", "property": "electric field gradients and quadrupole couplings", "method": {"name": "r²SCAN", "program": "dft", "known_error": "In our tests on 74 crystals, 83 quadrupole couplings of various elements lay typically 10% from the measured ones, and within 25% four times in five, though small ones can be far off."}, "notes": ["The gradients are for atoms at rest. Vzz is the tensor's principal value of largest size. A coupling is the size of eQVzz/h, for the isotope's tabulated quadrupole moment Q (Stone, IAEA, INDC(NDS)-0833, 2021). A site's number counts its element's sites in the structure's order."], "caution": "Some of these results are doubtful; see the notes after them.", "values": {"sites": {"Nb1": {"Vzz_1e21_V_per_m2": -2.55, "asymmetry": 0.41, "isotope": "93Nb", "quadrupole_coupling_size_MHz": 19.7, "highest_NQR_line_MHz": 3.24}, "Nb2": {"Vzz_1e21_V_per_m2": -1.2, "asymmetry": 0.98, "isotope": "93Nb", "quadrupole_coupling_size_MHz": 9.28, "highest_NQR_line_MHz": 1.42}, "Nb3": {"Vzz_1e21_V_per_m2": -3.79, "asymmetry": 0.61, "isotope": "93Nb", "quadrupole_coupling_size_MHz": 29.3, "highest_NQR_line_MHz": 4.74}, "Cu": {"Vzz_1e21_V_per_m2": -0.44, "asymmetry": 0.72, "Vzz_axis": "along a", "isotope": "63Cu", "quadrupole_coupling_size_MHz": 2.33, "highest_NQR_line_MHz": 1.26}}}, "structure": {"cell": {"a": 4.527, "b": 13.37, "c": 3.373}, "sites": [["Nb", "2a", 0, 0, 0], ["Nb", "4i", 0, 0.3346, 0], ["Nb", "4j", 0, 0.1614, 0.5], ["Cu", "2c", 0.5, 0, 0.5]], "relaxed_in": "r²SCAN", "starting_structure": "a calculated one from the Alexandria database"}, "ground_state": {"method": "r²SCAN", "program": "dft", "energy_above_hull_meV_per_atom": 71, "magnetic_order": "none"}, "notes_on_the_results": {"notes": ["By Löwdin's projections, Cu's d orbitals hold 9.61 electrons, and dxy + dx²−y² − (dxz + dyz)/2 − dz² is +0.01, with z along the axis of Vzz. These counts move charge from anions to cations, so they compare only between sites with like neighbours, and to about 0.03 electron. A positive imbalance makes Vzz more positive, but uneven p orbitals, which aren't counted, often outweigh it.", "At Nb1, Nb2 and Nb3, a coarser mesh of k-points may change the gradient by up to a quarter, or by 0.04 × 10²¹ V/m² where it is small.", "Where the asymmetry is near 1, Vzz's sign and axis say little.", "The remaining notes are on the crystal's structure and ground state.", "Another structure of this formula, one from Alexandria in space group P4/mmm, lies 21 meV per atom below the crystal."]}, "run_times": {"this_property": ["r²SCAN single point with electric field gradients (6 atoms, 3,672 k-points): 20 s on 16 vCPUs (Intel Xeon).", "r²SCAN single point with electric field gradients (6 atoms, 1,800 k-points): 74 s on 4 vCPUs (Intel Xeon).", "r²SCAN single point (6 atoms, 864 k-points): 43 s on 4 vCPUs (Intel Xeon).", "Together these used 13 vCPU-minutes."]}}